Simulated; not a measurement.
{"formula": "MnCo3H4", "space_group": "Pm-3m", "property": "Bader charges", "method": {"name": "r²SCAN, with Bader's analysis of the density", "program": "our DFT code", "known_error": "In our tests on over 100 crystals, our DFT code's and VASP's mean charges of an element differed by 0.01 e in the median, and by about 0.3 e at most, in perchlorates, where our DFT code's match a calculation with all the electrons."}, "notes": ["Sites are numbered by element in the order of the structure's list, and are given only where an element's atoms differ by 0.05 e or more.", "A Bader charge is not an oxidation state: in a salt it's usually smaller, and in an alloy it also counts how the atoms share the space.", "Our own script averages the atoms' charges, and gives any maximum of the density on a bond between two like atoms of a non-metal or metalloid to those atoms.", "Electrons between the atoms, as in an electride, count as an atom's unless the density has a maximum there.", "The remaining notes are on the crystal's structure and ground state.", "r²SCAN can give a metal moments that are too large, or that the real one lacks, and can choose the wrong order.", "r²SCAN puts the magnetic metals Cr, Fe and Co too low in energy beside many of their compounds, so this crystal's energy above the hull may be too high."], "structure": {"cell": {"a": 3.731}, "sites": [["Mn", "1a", 0, 0, 0], ["Co", "3c", 0, 0.5, 0.5], ["H", "1b", 0.5, 0.5, 0.5], ["H", "3d", 0.5, 0, 0]], "relaxed_in": "r²SCAN", "starting_structure": "a calculated one from the Alexandria database"}, "values": {"mean_charges_e": {"Mn": 0.82, "Co": 0.22, "H": -0.37}, "charges_of_unlike_sites_e": {"H1": -0.28, "H2": -0.39}, "mean_basin_volumes_Å3": {"Mn": 9.1, "Co": 9.9, "H": 3.2}}, "ground_state": {"method": "r²SCAN", "program": "our DFT code", "energy_above_hull_meV_per_atom": 50, "magnetic_order": "ferromagnetic"}, "run_times": {"this_property": ["Our DFT code, r²SCAN single point with Bader charges (8 atoms, 13×13×13 k-mesh, spin-polarised): 40 s on 4 vCPUs (Intel Xeon)."]}}